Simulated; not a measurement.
{"reaction": "BMe2(NHiPr) → BMe2 + NHiPr", "what": "Loss of NHiPr from (isopropylamino)dimethylborane as a radical, in the gas", "ligands": {"Me": "methyl", "NHiPr": "isopropylamido"}, "about": "Each species is calculated as one uncharged molecule in vacuum, in its lowest form found, whatever its form in a real solid, liquid or vapour. Molecules are chosen to fill series, and some have never been made.", "series": ["Loss of NHiPr from MMe2(NHiPr) as a radical, in the gas", "Loss of X from BMe2X as a radical, in the gas"], "method": {"program": "The DFT code, in Gaussian basis sets, with all electrons and scalar relativity (X2C).", "structures": "Shapes, conformers and spins were searched with the learned potential OrbMol-v2. The lowest few of each spin were then relaxed in PBE0-D3(BJ), which also gave the harmonic vibrations. That used x2c-TZVPPall on C and H, and the energies' basis on other atoms.", "energies": "Single points on those structures, each with a search for lower electronic states, in x2c-TZVPPall (quadruple zeta from K on) with added diffuse functions, and with no counterpoise correction. Open shells are unrestricted, and so is a singlet where that lowers it. Each species has the spin that is lowest in ωB97M-V, which is the main method. ωB97M(2) is a double hybrid.", "CCSD(T)": "On restricted Hartree–Fock orbitals, in x2c-TZVPPall, plus MP2's change on going to x2c-QZVPPall with added diffuse functions. Hf to Hg instead have cc-pwCVTZ-PP and cc-pwCVQZ-PP, with core potentials. The valence is correlated, with any shells just under it, and the rest is frozen. It isn't extrapolated to a complete basis.", "thermal_terms": "An ideal gas at 1 bar, of rigid rotors with PBE0-D3(BJ)'s unscaled harmonic vibrations. The entropy of modes under about 100 cm⁻¹ is damped by Grimme's formula. Only one conformer counts, so entropies and free energies of floppy molecules are rough. All the methods share these terms, and the spin–orbit shift.", "charges_and_bond_orders": "Intrinsic charges and spin populations come from the DFT code's own form of intrinsic atomic orbitals, and bond orders are Wiberg–Mayer indices in similar orbitals.", "spin_orbit_coupling": "Only degenerate radicals' first-order lowering is counted, from their PBE0 orbitals, or for a free atom from the DFT code's built-in PBE atom."}, "check_against_measurements": "This reaction counts as unchecked, as the check had too few cases like it. On 36 measured main-group bond enthalpies (nearly all to H, halogens or alkyls, and none of them to Ga or In), ωB97M-V is off by a mean of 10 kJ/mol (3.1%), and passes the marks that were set beforehand.", "check_of_the_search": "Of 139 random reactions that were searched again, with 2.5 times the effort and other random starts, 0 of 263 species and 2 of 32 saddles came out over 4 kJ/mol lower. The largest fall in a barrier was 41 kJ/mol (13%). The reaction enthalpies moved by a mean of 0.1 kJ/mol (0.04%). That leaves out 1 whose repeat hadn't ended.", "products_less_reactants": {"enthalpy_at_298_K_kJ_per_mol": {"ωB97M-V": 552.7, "PBE0-D3(BJ)": 531.3, "r²SCAN-D4": 512.3, "ωB97M(2)": 555.5, "CCSD(T)": 549.4}, "agreement": "The 5 values agree on its sign. They span 43 kJ/mol, or 8% of ωB97M-V's.", "its_parts_kJ_per_mol": {"ωB97M-V electronic energy": 574.6, "spin–orbit shift": 0.0, "PBE0-D3(BJ) zero-point energy": -25.8, "heating to 298 K": 3.8}, "PBE0-D3(BJ)_entropy_at_298_K_J_per_mol_K": 202, "ωB97M-V_Gibbs_energy_at_1_bar_kJ_per_mol": {"298 K": 492, "500 K": 449, "700 K": 406}, "D3(BJ)_dispersion's_part_of_PBE0's_value_kJ_per_mol": 10.8}, "the_broken_bond_in_PBE0-D3(BJ)": {"ligand": "NHiPr", "distances_Å": {"B–N": 1.399}, "bond_order": 1.37, "relaxed_force_constant_N_per_m": 632, "ligand's_intrinsic_charge_e": -0.02, "ligand's_Bader_charge_e": -0.72, "electronic_energy_to_part_the_unrelaxed_fragments_kJ_per_mol": 565, "their_relaxation_afterwards_kJ_per_mol": {"the rest": -8, "the ligand": -5}}, "ceilings_on_the_rate": {"method": "A rough ceiling, as no path was searched: the equilibrium constant, times the rate at which the two products would rejoin if every collision of hard spheres 5 Å across did so, and at most kT/h. A barrier to rejoining, a change of spin or the need to line up makes the real rate lower, perhaps by powers of ten. It's the forward rate alone, in the high-pressure limit, so a small molecule at a reactor's pressure can be far slower, and a surface far faster. The rates aren't checked against measurements, and an error of 10 kJ/mol changes one 8-fold at 300 °C. The methods share their entropies, whose error can be tenfold too, and isn't in the spread.", "200 °C": {"log10_of_the_rate_per_s": {"ωB97M-V": -40.4, "PBE0-D3(BJ)": -38.0, "r²SCAN-D4": -35.9, "ωB97M(2)": -40.7, "CCSD(T)": -40.0}, "spread_across_methods_in_powers_of_ten": 4.8, "in_ωB97M-V": {"set_by": "the products' parting", "ΔH_kJ_per_mol": 553, "log10_of_the_prefactor_of_exp(−ΔH/RT)_per_s": 20.7}}, "300 °C": {"log10_of_the_rate_per_s": {"ωB97M-V": -29.7, "PBE0-D3(BJ)": -27.7, "r²SCAN-D4": -26.0, "ωB97M(2)": -29.9, "CCSD(T)": -29.4}, "spread_across_methods_in_powers_of_ten": 3.9, "in_ωB97M-V": {"set_by": "the products' parting", "ΔH_kJ_per_mol": 553, "log10_of_the_prefactor_of_exp(−ΔH/RT)_per_s": 20.7}}, "400 °C": {"log10_of_the_rate_per_s": {"ωB97M-V": -22.2, "PBE0-D3(BJ)": -20.5, "r²SCAN-D4": -19.0, "ωB97M(2)": -22.4, "CCSD(T)": -21.9}, "spread_across_methods_in_powers_of_ten": 3.4, "in_ωB97M-V": {"set_by": "the products' parting", "ΔH_kJ_per_mol": 552, "log10_of_the_prefactor_of_exp(−ΔH/RT)_per_s": 20.7}}}, "species": [{"species": "BMe2(NHiPr)", "name": "(isopropylamino)dimethylborane", "formula": "C5H14BN", "spin": "singlet", "starts_relaxed": {"by the learned potential": 32, "by DFT, until clearly higher": 2}, "in_PBE0-D3(BJ)": {"bonds_to_the_centre": [{"ligand": "Me", "count": 2, "distances_Å": {"B–C": 1.583}, "bond_order": 0.99, "relaxed_force_constant_N_per_m": 356, "ligand's_intrinsic_charge_e": -0.16}, {"ligand": "NHiPr", "count": 1, "distances_Å": {"B–N": 1.399}, "bond_order": 1.37, "relaxed_force_constant_N_per_m": 632, "ligand's_intrinsic_charge_e": -0.02}], "angles_degrees": {"C–B–C": [121], "C–B–N": [119, 121]}, "centre's_charge_e": {"intrinsic": 0.34, "Bader": 2.06}, "dipole_moment_D": 1.33, "highest_filled_level_eV": -7.3, "orbital_gap_eV": 7.06, "zero_point_energy_kJ_per_mol": 497.6, "entropy_at_298_K_J_per_mol_K": 401, "strongest_harmonic_infrared_bands_[cm⁻¹,km/mol]": [[644, 55], [1353, 71], [1380, 84], [1543, 217], [3121, 92]], "atoms_Å": "B 0.000 0.000 0.000; C -0.551 -1.396 0.504; H -1.610 -1.529 0.277; H -0.433 -1.510 1.587; H -0.012 -2.233 0.049; C -0.950 1.024 -0.733; H -1.800 1.281 -0.092; H -0.465 1.955 -1.036; H -1.385 0.566 -1.627; C 3.495 -0.758 -0.156; C 2.391 -0.420 0.835; C 2.940 0.317 2.048; N 1.341 0.348 0.197; H 3.096 -1.309 -1.007; H 3.963 0.156 -0.534; H 4.275 -1.360 0.315; H 1.935 -1.352 1.175; H 3.713 -0.270 2.548; H 3.387 1.269 1.747; H 2.146 0.529 2.765; H 1.656 1.246 -0.139"}}, {"species": "BMe2", "name": "dimethylboron", "formula": "C2H6B", "spin": "doublet", "⟨S²⟩_in_ωB97M-V": 0.751, "starts_relaxed": {"by the learned potential": 16, "by DFT, until clearly higher": 1}, "in_PBE0-D3(BJ)": {"bonds_to_the_centre": [{"ligand": "Me", "count": 2, "distances_Å": {"B–C": 1.544}, "bond_order": 1.09, "relaxed_force_constant_N_per_m": 382, "ligand's_intrinsic_charge_e": -0.12}], "angles_degrees": {"C–B–C": [129]}, "centre's_charge_e": {"intrinsic": 0.25, "Bader": 1.37}, "centre's_intrinsic_spin_population": 0.91, "dipole_moment_D": 1.06, "highest_filled_level_eV": -4.94, "orbital_gap_eV": 4.09, "zero_point_energy_kJ_per_mol": 193.3, "entropy_at_298_K_J_per_mol_K": 291, "strongest_harmonic_infrared_bands_[cm⁻¹,km/mol]": [[1009, 20], [1174, 29], [1328, 125], [1450, 16], [3056, 39]], "atoms_Å": "B 0.000 0.000 0.000; C -0.591 -1.391 -0.316; H -1.678 -1.278 -0.183; H -0.285 -2.186 0.365; H -0.435 -1.714 -1.353; C 0.295 1.178 -0.953; H -0.325 1.179 -1.859; H 1.333 1.023 -1.287; H 0.269 2.165 -0.491"}}, {"species": "NHiPr", "name": "isopropylaminyl radical", "formula": "C3H8N", "smiles": "CC(C)[NH]", "spin": "doublet", "⟨S²⟩_in_ωB97M-V": 0.754}], "run_times": ["search over shapes, conformers and spins, with the learned potential OrbMol-v2, 3 runs (9 to 21 atoms): 19 to 114 s each on 4 vCPUs (AMD EPYC).", "PBE0-D3(BJ) relaxations and vibrations, in the DFT code (21 atoms): 124 s on 8 vCPUs (AMD EPYC).", "single points in four functionals, with PBE0's charges and bond orders, in the DFT code (21 atoms): 86 s on 8 vCPUs (AMD EPYC).", "PBE0-D3(BJ) relaxations and vibrations, in the DFT code, 2 runs (9 to 12 atoms): 43 to 55 s each on 4 vCPUs (AMD EPYC).", "single points in four functionals, with PBE0's charges and bond orders, in the DFT code, 2 runs (9 to 12 atoms): 56 to 61 s each on 4 vCPUs (AMD EPYC).", "CCSD(T) in a triple-zeta basis, and MP2 in a quadruple-zeta one, in the DFT code (21 atoms): 284 s on 16 vCPUs (AMD EPYC).", "CCSD(T) in a triple-zeta basis, and MP2 in a quadruple-zeta one, in the DFT code, 2 runs (9 to 12 atoms): 32 to 126 s each on 8 vCPUs (AMD EPYC).", "PBE0-D3(BJ) single points of the two unrelaxed fragments, in the DFT code (9 atoms): 11 s on 4 vCPUs (AMD EPYC)."]}